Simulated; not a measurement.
{"formula": "Cs2TcCl4F2", "space_group": "C2/m", "property": "band gap", "method": {"name": "HSE06, without phonons or spin–orbit coupling", "program": "dft", "known_error": "In our one test on a magnet of a 4d or 5d metal HSE06's gap was about 2 eV wider than the measured one, and in 44 magnetic insulators of 3d metals it missed by 0.7 eV on average."}, "notes": ["Whether the gap is direct is judged in the zone of the magnetic cell, which is twice as large as the crystal's primitive cell and folds its bands.", "Excitations within a partly filled d shell can absorb light far below this gap.", "The remaining notes are on the crystal's structure and ground state.", "r²SCAN+rVV10 can choose the wrong magnetic order, or give one to a crystal that really has none."], "values": {"band_gap_eV": 3.31, "gap_type": "direct", "least_direct_gap_eV": 3.31}, "structure": {"cell": {"a": 11.749, "b": 6.954, "c": 5.814, "beta": 101.04}, "sites": [["Cs", "4i", 0.3282, 0, 0.6677], ["Tc", "2a", 0, 0, 0], ["Cl", "8j", 0.0898, 0.2409, 0.8094], ["F", "4i", 0.1337, 0, 0.2543]], "relaxed_in": "r²SCAN+rVV10", "starting_structure": "a calculated one from the Alexandria database"}, "ground_state": {"method": "r²SCAN+rVV10", "program": "dft", "energy_above_hull_meV_per_atom": 46, "band_gap_eV": 2.01, "magnetic_order": "antiferromagnetic"}, "run_times": {"this_property": ["HSE06 single point with band energies (18 atoms, 18 k-points, bands at 6 k-points, spin-polarised): 65 s on 16 vCPUs (Intel Xeon)."]}}